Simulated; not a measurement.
{"formula": "GaN", "space_group": "F-43m", "property": "a first look at the phonon spectrum and its stability", "method": {"name": "harmonic phonons in a learned potential, starting from the crystal as relaxed in r²SCAN", "program": "the learned potential PET-MAD", "settings": {"potential": "PET-MAD"}, "run_in": "PET-MAD", "by_quantity": ["standard entropy: PET-MAD, harmonic, on a structure that the potential relaxed and DFT didn't, at 298 K", "heat capacity: PET-MAD, harmonic, at constant volume, on a structure that the potential relaxed and DFT didn't, at 298 K", "highest phonon at Γ without LO–TO splitting: PET-MAD, harmonic, on a structure that the potential relaxed and DFT didn't"], "in_general": "The potential, and not DFT, relaxes the crystal. Force constants come from moving each atom in a supercell. A potential has no electric fields or spins, so the LO–TO splitting is missing. In PET-MAD, 14 of 217 non-magnetic crystals known at room temperature have imaginary modes, and nine in ten of the stable ones' entropies lie within 8% of measured ones (CRC Handbook; Robie and Hemingway, 1995). The potential gives the forces, and no DFT is run. Our own scripts relax the crystal, and find the force constants and frequencies at the calculated wavevectors. phonopy interpolates, and the scripts sum over its modes."}, "notes": ["Harmonic phonons in the learned potential PET-MAD, which learned r²SCAN, from moving each atom in a supercell at least 15 Å across. The potential itself relaxed the crystal, to 11.37 Å³ per atom, and every value here is for that structure, which DFT didn't relax. The potential has no electric fields, so a polar insulator's LO–TO splitting is missing, and the top of its spectrum may be too low.", "Dispersion: every mode's frequency in cm⁻¹ along three lines from Γ, in the reciprocal axes of the conventional cell, up to the wave that doubles the primitive cell. A point with * is interpolated."], "structure": {"cell": {"a": 4.498}, "sites": [["Ga", "4a", 0, 0, 0], ["N", "4c", 0.25, 0.25, 0.25]], "relaxed_in": "r²SCAN", "starting_structure": "a calculated one from the Open Quantum Materials Database"}, "values": {"has_no_imaginary_phonon_by_a_learned_potential": true, "lowest_optical_phonon_at_Γ_(negative_if_imaginary)_by_a_learned_potential_in_cm⁻¹": 550, "highest_phonon_at_Γ_without_the_LO_shift_by_a_learned_potential_in_cm⁻¹": 550, "lowest_phonon_among_the_waves_that_double_the_cell_(negative_if_imaginary)_by_a_learned_potential_in_cm⁻¹": 139, "most_imaginary_phonon_(negative_or_0_if_there_is_none)_by_a_learned_potential_in_cm⁻¹": 0, "top_of_the_phonon_spectrum_by_a_learned_potential_in_cm⁻¹": 728, "mean_phonon_frequency_by_a_learned_potential_in_cm⁻¹": 419, "ratio_of_the_lowest_phonon_gap's_upper_edge_to_its_lower_(1_if_there_is_no_gap)_by_a_learned_potential": 1.6, "zero-point_energy_by_a_learned_potential_in_meV_per_atom": 78.0, "vibrational_entropy_at_298_K_by_a_learned_potential_in_J/(K·mol_of_atoms)": 16.0, "harmonic_heat_capacity_at_298_K_by_a_learned_potential_in_J/(K·mol_of_atoms)": 17.5}, "notes_on_the_results": {"notes": ["Stability: no mode is imaginary at the wavevectors that were calculated, and the interpolation finds none between them, though it can miss a weak instability to a uniform strain.", "At Γ the optical modes are at 550 (×3) cm⁻¹. The whole spectrum's top is 728 cm⁻¹.", "On the zone's boundary, where a wave doubles the cell, the lowest mode at each point is 139 cm⁻¹ at L and 194 cm⁻¹ at X. The softest has 89% of its kinetic energy on Ga and 11% on N, and moves the atoms mostly across the wavevector. Ga moves furthest.", "Branches, with each element's share of their kinetic energy: 3 from 0 to 344 cm⁻¹ (93% Ga); 3 from 550 to 728 cm⁻¹ (93% N). The gap between them is 206 cm⁻¹ wide, and the frequency of its upper edge is 1.60 times that of its lower edge.", "The mean frequency is 419 cm⁻¹. By element it is 242 for Ga and 596 for N. At 298 K the root-mean-square displacement along one axis is 0.057 Å for Ga and 0.061 Å for N.", "The zero-point energy is 78.0 meV per atom, and the vibrational free energy, with it, is 57 meV per atom at 298 K, −17 at 600 K and −169 at 1000 K. At 298 K the entropy is 16.0 and the heat capacity at constant volume 17.5 J/(K·mol of atoms), which is 70% of 3R. These leave out anharmonicity, thermal expansion and any part of the electrons or spins.", "Along (ζ, 0, 0), ζ = 0: 0 (×3), 550 (×3); ζ = 1/4*: 98 (×2), 117, 567 (×2), 655; ζ = 1/2: 152 (×2), 232, 584 (×2), 708; ζ = 3/4*: 183 (×2), 314, 603 (×2), 689; ζ = 1: 194 (×2), 344, 610 (×2), 677.", "Along (ζ, ζ, 0), ζ = 0: as above; ζ = 1/4: 82, 125, 185, 554, 573, 716; ζ = 1/2: 148, 215, 285, 571, 621, 691; ζ = 3/4: 184, 240, 314, 597, 635, 675; ζ = 1: 194 (×2), 344, 610 (×2), 677.", "Along (ζ, ζ, ζ), ζ = 0: as above; ζ = 1/8*: 67 (×2), 127, 556 (×2), 651; ζ = 1/4*: 109 (×2), 231, 566 (×2), 721; ζ = 3/8*: 130 (×2), 314, 570 (×2), 693; ζ = 1/2: 139 (×2), 339, 570 (×2), 689."]}, "run_times": {"this_calculation": ["The learned potential PET-MAD, relaxation, and finite-displacement phonons in a supercell (256 atoms, 12 displacements): 22 s on 4 vCPUs (AMD EPYC).", "phonopy, phonon spectrum and thermal properties from given force constants (2 atoms): 1 s on 4 vCPUs (Intel Xeon).", "phonopy, phonon dispersion from given force constants (2 atoms): 2 s on 4 vCPUs (Intel Xeon).", "Together these used 1.7 vCPU-minutes."]}}